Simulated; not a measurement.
{"formula": "UCu5", "space_group": "F-43m", "property": "magnetic ground state among collinear orders", "method": {"name": "r²SCAN", "program": "dft", "known_error": "On compounds of Ce, Yb and the actinides in our tests, it told rightly whether a magnet has a net moment or is an antiferromagnet in 29 of 41, and gave moments to 30 of 43 that have no magnetic order."}, "notes": ["The moments are spins alone, and a site's is that within a sphere whose radius is about 0.4 of its atom's shortest bond.", "The values with spin–orbit coupling rest on a further run, with no atom moved and the spins started along c. All the others leave it out.", "A partly filled 5f shell has several states in r²SCAN, and a calculation can end in one that is up to 0.1 eV per atom above the lowest, with another gap and another ranking of the magnetic orders. In our tests, r²SCAN's volumes for metals with moments on uranium ran from 4% too small to 7% too large.", "The moments on uranium are the spins alone, without the orbital moment, which opposes the spin and is usually as large or larger. The real moments on uranium, and their order, may be quite different, and in many such metals they vanish.", "The fillings of the 5f orbitals in these states weren't compared, so some of the difference between them may not be a coupling of the spins.", "DFT can miss strong correlation in the 5f bands of uranium, so the real states at the Fermi level may be quite different.", "r²SCAN can give a metal moments that are too large, or that the real one lacks, and can choose the wrong order."], "caution": "Some of these results are doubtful; see the notes after them.", "structure": {"cell": {"a": 7.017}, "sites": [["U", "4a", 0, 0, 0], ["Cu", "4c", 0.25, 0.25, 0.25], ["Cu", "16e", 0.6235, 0.6235, 0.6235]], "relaxed_in": "r²SCAN", "starting_structure": "a calculated one from the Materials Project"}, "values": {"magnetic_order": "antiferromagnetic", "kind_of_order_is_decided_in_this_method": true, "net_moment_μB_per_formula_unit": 0.0, "site_moments_μB": {"U": [2.19, -2.19]}, "with_spin_orbit": {"sizes_of_spin_moments_μB": {"U": 1.97}}, "without_it_on_the_same_k_points": {"sizes_of_spin_moments_μB": {"U": 2.19}}, "list_of_orders": [{"order": "the ground state's order (spins opposed in 2/3 of the U–U pairs at 4.96 Å and 1/3 at 7.02 Å)", "energy_meV_per_magnetic_atom": -53}, {"order": "spins opposed in half of the U–U pairs at 4.96 Å and all at 7.02 Å", "energy_meV_per_magnetic_atom": -47}, {"order": "spins opposed in 2/3 of the U–U pairs at 4.96 Å and none at 7.02 Å", "energy_meV_per_magnetic_atom": -43}, {"order": "parallel spins", "energy_meV_per_magnetic_atom": 0}]}, "measured": ["The measured magnetic order is antiferromagnetic, down to 1.8 K, by magnetic susceptibility, on a polycrystal (Bauer et al., arXiv:cond-mat/0205138, 2002).", "A real order can be non-collinear, or repeat over a longer distance than any of the few arrangements that are calculated."], "ground_state": {"method": "r²SCAN", "program": "dft", "energy_above_hull_meV_per_atom": 22}, "notes_on_the_results": {"notes": ["By their coarse meshes of k-points, the list's energies can be several meV off.", "Spins are opposed in 2/3 of the U–U pairs at 4.96 Å and in 1/3 at 7.02 Å.", "This is the lowest state found from five collinear starts. The list's distances and energies, per U, are from rougher runs with fewer k-points, on the structure relaxed from parallel spins. With the full k-points, and relaxed only where that promised a gain, this state lies 59 meV per U below parallel spins. Relaxing this order promised next to no gain, so its structure is the one to which the parallel start relaxed. The list leaves out the state without moments, which lies at +771."]}}